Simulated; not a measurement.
{"what": "Decomposition of SiH3OCH(CH3)2 in the gas", "formula": "SiC3H10O", "about": "The first step by which one uncharged molecule falls into two, in the gas, which competes with atomic layer deposition. Routes of several steps, chains of radicals, reactions between molecules and those on surfaces weren't searched, and any of them can be far faster. The molecule is a precursor, a co-reactant or a possible by-product of a cycle that deposits a conductor, and may never have been made. Formulas show which atoms are joined, and no multiple bonds.", "method": {"program": "The DFT code, in Gaussian basis sets, with all electrons and scalar relativity (X2C), but for the values that are marked as in plane waves.", "search": "The learned potential OrbMol-v2 searched each species' shapes, conformers and spins. It also ranked the breaking of every bond outside a ring, and the usual eliminations, in which an atom or group moves through a ring of up to six to another that then leaves. It sought the saddles of up to six with low products. DFT followed the loss of each ligand from a metal, and what the potential found likeliest of the rest. Retro-ene steps, those that break two bonds of a ring, and most within one alkyl group weren't searched.", "structures": "The lowest few forms of each low spin, and the saddles, were relaxed in PBE0-D3(BJ), which also gave the harmonic vibrations. That used x2c-TZVPPall on C and H, and the energies' basis on other atoms.", "energies": "Single points on those structures, each with a search for lower electronic states, in x2c-TZVPPall (quadruple zeta from K on) with added diffuse functions, and with no counterpoise correction. Open shells are unrestricted, and so is a singlet where that lowers it. Each species has the spin that is lowest in ωB97M-V, which is the main method, and a saddle has the molecule's. ωB97M(2) is a double hybrid, which can fail badly for a partly filled d shell.", "CCSD(T)": "On restricted Hartree–Fock orbitals, in x2c-TZVPPall, plus MP2's change on going to x2c-QZVPPall with added diffuse functions. Hf to Hg instead have cc-pwCVTZ-PP and cc-pwCVQZ-PP, with core potentials. The valence is correlated, with any shells just under it. It isn't extrapolated to a complete basis.", "plane_waves": "Four functionals that are used on metals' surfaces are shown for comparison, and enter no rate. They are PAW single points on the same structures and spins, with 10 Å or more between periodic images, and cutoffs centred on 510 or 570 eV. RPBE has no dispersion, and optB88-vdW is close kin to rev-vdW-DF2, so their agreement shows little.", "thermal_terms": "An ideal gas of rigid rotors with unscaled harmonic vibrations, in one conformer. The entropy of modes under about 100 cm⁻¹ is damped by Grimme's formula. All the methods share these terms, and the spin–orbit shift.", "charges_and_bond_orders": "Intrinsic charges come from the DFT code's own form of intrinsic atomic orbitals, and bond orders are Wiberg–Mayer indices in similar orbitals.", "rates": "A channel with a saddle has transition-state theory's rate, with no tunnelling. One without is a rough ceiling, as no path was calculated: the equilibrium constant, times the rate at which its products would rejoin at every collision of hard spheres 5 Å across. That ceiling and kT/h cap every channel. A barrier to rejoining, a change of spin or the need to line up can make the real rate lower by powers of ten. Each is then slowed to 100 Pa of N2 by Lindemann and Hinshelwood's formula, with strong collisions and harmonic states. They're forward rates alone, and an error of 10 kJ/mol changes one 8-fold at 300 °C. The shared entropies' error can be tenfold too, and isn't in the spread."}, "check_against_measurements": "A check on 9 measured activation energies (of β-hydride elimination from alkyls of B, Al and Ga, and of the decay of SiH4, Si2H6 and GeH4) missed its marks, as only 5 gave a saddle in PBE0. With ωB97M-V added for such saddles, 9 of the same cases give one, and ωB97M-V is off by a mean of 10 kJ/mol (6.3%), and most on Si2H6, whose saddle lies under its products. Its changes between like molecules are 83% off, and too few are clear for a verdict. On 36 measured main-group bond enthalpies (nearly all to H, halogens or alkyls, and none of them to Ga or In), ωB97M-V is off by a mean of 10 kJ/mol (3.1%), and passes the marks that were set beforehand. Those had too few cases like this molecule's fastest channel to check it. Against 5 measured rates of silanes' and aluminium alkyls' eliminations at high pressure, the rates were off by a mean factor of 18.1 in ωB97M-V, 19.8 in PBE0-D3(BJ) and 86.0 in r²SCAN-D4. As free-energy barriers, in ωB97M-V, 8 differences between them of over 0.2 eV (0.68 on average) were 29% off, and 100% had the right sign. So ωB97M-V missed our pass mark (tenfold, with differences under 50% off and 85% right in sign). No transition metal's rate was checked, nor the slowing at low pressure.", "searched": {"starts_of_the_molecule": 24, "channels_ranked_by_the_learned_potential": 10, "saddles_sought": 4, "saddles_that_it_found": 4}, "channels": [{"reaction": "SiH3OCH(CH3)2 → CH3CHCH2 + SiH3OH", "how": "H moves from C to O through a ring of 4 atoms, and the bond between that O and C breaks", "products_less_the_molecule": {"enthalpy_at_298_K_kJ_per_mol": {"ωB97M-V": 61.9, "PBE0-D3(BJ)": 70.0, "r²SCAN-D4": 65.3, "ωB97M(2)": 63.6, "CCSD(T)": 58.0}, "agreement": "They agree on its sign, and span 12 kJ/mol, or 19% of ωB97M-V's.", "the_same_in_plane_waves": {"rev-vdW-DF2": 61.4, "r²SCAN+rVV10": 68.6, "optB88-vdW": 60.5, "RPBE": 29.2}, "PBE0-D3(BJ)_entropy_at_298_K_and_1_bar_J_per_mol_K": 164}, "saddle": {"notes": "It's the lowest of 16 tries with the learned potential, refined in PBE0-D3(BJ). Only the potential's own saddle, which lies close by, was followed downhill to both sides.", "over_the_molecule": {"enthalpy_at_298_K_kJ_per_mol": {"ωB97M-V": 247.8, "PBE0-D3(BJ)": 241.5, "r²SCAN-D4": 225.5, "ωB97M(2)": 251.0, "CCSD(T)": 255.5}, "agreement": "They agree on its sign, and span 30 kJ/mol, or 12% of ωB97M-V's.", "the_same_in_plane_waves": {"rev-vdW-DF2": 212.5, "r²SCAN+rVV10": 226.4, "optB88-vdW": 213.7, "RPBE": 207.8}, "PBE0-D3(BJ)_entropy_at_298_K_and_1_bar_J_per_mol_K": 5}, "in_PBE0-D3(BJ)": {"imaginary_wavenumber_cm⁻¹": 1535, "breaking": [{"bond": "C–H", "length_Å": 1.278, "PBE0_order": 0.48}, {"bond": "C–O", "length_Å": 2.087, "PBE0_order": 0.32}], "forming": [{"bond": "O–H", "length_Å": 1.384, "PBE0_order": 0.28}], "atoms_Å": "C 0.000 0.000 0.000; H -0.528 0.841 -0.432; H -0.753 -1.025 -0.131; H 0.983 -0.219 -0.402; C -0.246 -0.324 1.342; H -1.093 0.131 1.841; C 0.710 -1.064 2.185; H 1.386 -1.671 1.584; H 1.311 -0.320 2.722; H 0.209 -1.687 2.924; O -1.503 -1.854 0.684; Si -1.825 -3.391 1.099; H -1.189 -4.374 0.173; H -1.280 -3.662 2.469; H -3.284 -3.701 1.140"}}, "forward_rate_at_300_°C": {"log10_per_s_in_100_Pa_of_N2": {"ωB97M-V": -9.3, "PBE0-D3(BJ)": -8.7, "r²SCAN-D4": -7.2, "ωB97M(2)": -9.6, "CCSD(T)": -10.0}, "in_ωB97M-V": {"at_high_pressure": {"log10_per_s": -9.3, "Arrhenius_energy_kJ_per_mol": 252, "log10_of_the_prefactor_per_s": 13.7}, "log10_of_the_share_of_10_Pa_of_this_reactant_that_this_step_alone_would_split_at_equilibrium": 0.0}}}, {"reaction": "SiH3OCH(CH3)2 → SiHOCH(CH3)2 + H2", "how": "H and H join and leave the same Si", "products_less_the_molecule": {"enthalpy_at_298_K_kJ_per_mol": {"ωB97M-V": 172.1, "PBE0-D3(BJ)": 185.8, "r²SCAN-D4": 189.3, "ωB97M(2)": 176.0, "CCSD(T)": 176.6}, "agreement": "They agree on its sign, and span 17 kJ/mol, or 10% of ωB97M-V's.", "the_same_in_plane_waves": {"rev-vdW-DF2": 158.7, "r²SCAN+rVV10": 190.0, "optB88-vdW": 159.6, "RPBE": 152.8}, "PBE0-D3(BJ)_entropy_at_298_K_and_1_bar_J_per_mol_K": 109}, "saddle": {"notes": "It's the lowest of 24 tries with the learned potential, refined in PBE0-D3(BJ). Only the potential's own saddle, which lies close by, was followed downhill to both sides.", "over_the_molecule": {"enthalpy_at_298_K_kJ_per_mol": {"ωB97M-V": 261.9, "PBE0-D3(BJ)": 249.3, "r²SCAN-D4": 244.3, "ωB97M(2)": 271.8, "CCSD(T)": 264.7}, "agreement": "They agree on its sign, and span 27 kJ/mol, or 10% of ωB97M-V's.", "the_same_in_plane_waves": {"rev-vdW-DF2": 229.5, "r²SCAN+rVV10": 244.1, "optB88-vdW": 236.6, "RPBE": 231.0}, "PBE0-D3(BJ)_entropy_at_298_K_and_1_bar_J_per_mol_K": -5}, "in_PBE0-D3(BJ)": {"imaginary_wavenumber_cm⁻¹": 1217, "breaking": [{"bond": "Si–H", "length_Å": 1.691, "PBE0_order": 0.76}, {"bond": "Si–H", "length_Å": 1.515, "PBE0_order": 0.72}], "forming": [{"bond": "H–H", "length_Å": 1.202, "PBE0_order": 0.2}], "atoms_Å": "C 0.000 0.000 0.000; H -0.455 0.240 -0.961; H 0.281 -1.055 -0.006; H 0.905 0.599 0.115; C -0.964 0.274 1.131; H -1.256 1.332 1.111; C -0.381 -0.053 2.487; H -0.080 -1.102 2.525; H 0.494 0.568 2.688; H -1.112 0.130 3.278; O -2.133 -0.521 0.910; Si -3.661 -0.102 1.334; H -4.074 -0.540 2.724; H -3.436 0.461 2.912; H -3.908 1.360 1.207"}}, "forward_rate_at_300_°C": {"log10_per_s_in_100_Pa_of_N2": {"ωB97M-V": -11.0, "PBE0-D3(BJ)": -9.8, "r²SCAN-D4": -9.4, "ωB97M(2)": -11.9, "CCSD(T)": -11.2}, "in_ωB97M-V": {"at_high_pressure": {"log10_per_s": -11.0, "Arrhenius_energy_kJ_per_mol": 268, "log10_of_the_prefactor_per_s": 13.4}, "log10_of_the_share_of_10_Pa_of_this_reactant_that_this_step_alone_would_split_at_equilibrium": -2.9}}}, {"reaction": "SiH3OCH(CH3)2 → SiH3OCHCH3 + CH3", "how": "a covalent bond breaks", "products_less_the_molecule": {"enthalpy_at_298_K_kJ_per_mol": {"ωB97M-V": 363.2, "PBE0-D3(BJ)": 349.4, "r²SCAN-D4": 325.9, "ωB97M(2)": 368.9, "CCSD(T)": 362.4}, "agreement": "They agree on its sign, and span 43 kJ/mol, or 12% of ωB97M-V's.", "the_same_in_plane_waves": {"rev-vdW-DF2": 350.3, "r²SCAN+rVV10": 327.8, "optB88-vdW": 343.6, "RPBE": 311.6}, "PBE0-D3(BJ)_entropy_at_298_K_and_1_bar_J_per_mol_K": 175}, "ceiling_on_the_forward_rate_at_300_°C": {"log10_per_s_in_100_Pa_of_N2": {"ωB97M-V": -13.8, "PBE0-D3(BJ)": -12.6, "r²SCAN-D4": -10.4, "ωB97M(2)": -14.3, "CCSD(T)": -13.7}, "in_ωB97M-V": {"at_high_pressure": {"log10_per_s": -13.8, "Arrhenius_energy_kJ_per_mol": 364, "log10_of_the_prefactor_per_s": 19.4}, "log10_of_the_share_of_10_Pa_of_this_reactant_that_this_step_alone_would_split_at_equilibrium": -9.9}}}, {"reaction": "SiH3OCH(CH3)2 → CH3C(CH3)O + SiH4", "how": "H moves from C to Si through a ring of 4 atoms, and the bond between that Si and O breaks", "products_less_the_molecule": {"enthalpy_at_298_K_kJ_per_mol": {"ωB97M-V": 130.9, "PBE0-D3(BJ)": 131.1, "r²SCAN-D4": 128.3, "ωB97M(2)": 130.8, "CCSD(T)": 134.1}, "agreement": "They agree on its sign, and span 6 kJ/mol, or 4% of ωB97M-V's.", "the_same_in_plane_waves": {"rev-vdW-DF2": 118.6, "r²SCAN+rVV10": 132.6, "optB88-vdW": 119.9, "RPBE": 84.0}, "PBE0-D3(BJ)_entropy_at_298_K_and_1_bar_J_per_mol_K": 141}, "saddle": {"notes": "It's the lowest of 16 tries with the learned potential, refined in PBE0-D3(BJ). Only the potential's own saddle, which lies close by, was followed downhill to both sides.", "over_the_molecule": {"enthalpy_at_298_K_kJ_per_mol": {"ωB97M-V": 277.3, "PBE0-D3(BJ)": 265.9, "r²SCAN-D4": 261.8, "ωB97M(2)": 283.1, "CCSD(T)": 287.0}, "agreement": "They agree on its sign, and span 25 kJ/mol, or 9% of ωB97M-V's.", "the_same_in_plane_waves": {"rev-vdW-DF2": 254.1, "r²SCAN+rVV10": 262.6, "optB88-vdW": 258.6, "RPBE": 249.7}, "PBE0-D3(BJ)_entropy_at_298_K_and_1_bar_J_per_mol_K": -17}, "in_PBE0-D3(BJ)": {"imaginary_wavenumber_cm⁻¹": 746, "breaking": [{"bond": "C–H", "length_Å": 1.503, "PBE0_order": 0.33}, {"bond": "Si–O", "length_Å": 2.026, "PBE0_order": 0.22}], "forming": [{"bond": "Si–H", "length_Å": 1.597, "PBE0_order": 0.48}], "atoms_Å": "C 0.000 0.000 0.000; H -0.843 -0.608 0.320; H 0.672 0.124 0.855; H -0.339 0.984 -0.322; C 0.798 -0.716 -1.061; H -0.222 -0.604 -2.159; C 1.873 0.103 -1.730; H 2.293 -0.435 -2.577; H 2.664 0.234 -0.986; H 1.520 1.087 -2.039; O 0.998 -1.981 -0.919; Si -0.365 -2.176 -2.406; H -1.385 -1.890 -3.494; H 0.738 -2.781 -3.184; H -1.189 -2.887 -1.404"}}, "forward_rate_at_300_°C": {"log10_per_s_in_100_Pa_of_N2": {"ωB97M-V": -13.0, "PBE0-D3(BJ)": -11.9, "r²SCAN-D4": -11.6, "ωB97M(2)": -13.5, "CCSD(T)": -13.9}, "in_ωB97M-V": {"at_high_pressure": {"log10_per_s": -13.0, "Arrhenius_energy_kJ_per_mol": 284, "log10_of_the_prefactor_per_s": 12.9}, "log10_of_the_share_of_10_Pa_of_this_reactant_that_this_step_alone_would_split_at_equilibrium": -0.4}}}, {"reaction": "SiH3OCH(CH3)2 → SiH2OCH(CH3)2 + H", "how": "a covalent bond breaks", "products_less_the_molecule": {"enthalpy_at_298_K_kJ_per_mol": {"ωB97M-V": 387.7, "PBE0-D3(BJ)": 364.3, "r²SCAN-D4": 365.3, "ωB97M(2)": 386.9, "CCSD(T)": 386.4}, "agreement": "They agree on its sign, and span 23 kJ/mol, or 6% of ωB97M-V's.", "the_same_in_plane_waves": {"rev-vdW-DF2": 371.8, "r²SCAN+rVV10": 365.3, "optB88-vdW": 372.1, "RPBE": 350.0}, "PBE0-D3(BJ)_entropy_at_298_K_and_1_bar_J_per_mol_K": 116}, "ceiling_on_the_forward_rate_at_300_°C": {"log10_per_s_in_100_Pa_of_N2": {"ωB97M-V": -18.5, "PBE0-D3(BJ)": -16.4, "r²SCAN-D4": -16.5, "ωB97M(2)": -18.5, "CCSD(T)": -18.4}, "in_ωB97M-V": {"at_high_pressure": {"log10_per_s": -18.5, "Arrhenius_energy_kJ_per_mol": 390, "log10_of_the_prefactor_per_s": 17.0}, "log10_of_the_share_of_10_Pa_of_this_reactant_that_this_step_alone_would_split_at_equilibrium": -12.5}}}], "these_channels_together": {"conditions": "10 Pa of the vapour in 100 Pa of N2. In ωB97M-V at 300 °C the fastest is SiH3OCH(CH3)2 → CH3CHCH2 + SiH3OH, which has the rate of its saddle. It's for single molecules, with no oligomer counted.", "fastest_of_them_at_300_°C": "the same in every method", "log10_of_the_forward_rate_per_s": {"100 °C": {"ωB97M-V": -21.5, "PBE0-D3(BJ)": -20.6, "r²SCAN-D4": -18.4, "ωB97M(2)": -22.0, "CCSD(T)": -22.6}, "200 °C": {"ωB97M-V": -14.1, "PBE0-D3(BJ)": -13.4, "r²SCAN-D4": -11.7, "ωB97M(2)": -14.5, "CCSD(T)": -14.9}, "300 °C": {"ωB97M-V": -9.3, "PBE0-D3(BJ)": -8.7, "r²SCAN-D4": -7.2, "ωB97M(2)": -9.6, "CCSD(T)": -9.9}, "400 °C": {"ωB97M-V": -5.8, "PBE0-D3(BJ)": -5.3, "r²SCAN-D4": -4.1, "ωB97M(2)": -6.1, "CCSD(T)": -6.4}}, "spread_across_methods_in_powers_of_ten": {"100 °C": 4.2, "200 °C": 3.3, "300 °C": 2.7, "400 °C": 2.3}, "°C_at_which_the_forward_rate_reaches_0.01_per_s": {"ωB97M-V": 560, "PBE0-D3(BJ)": 535, "r²SCAN-D4": 485, "ωB97M(2)": 570, "CCSD(T)": 580}, "°C_at_which_SiH3OCH(CH3)2 → CH3CHCH2 + SiH3OH_alone_would_split_1%_of_10_Pa_of_its_reactant_at_equilibrium": {"ωB97M-V": "under 25", "PBE0-D3(BJ)": "under 25", "r²SCAN-D4": "under 25", "ωB97M(2)": "under 25", "CCSD(T)": "under 25"}}, "species": [{"species": "SiH3OCH(CH3)2", "spin_in_ωB97M-V": "singlet", "in_PBE0-D3(BJ)": {"bond_lengths_Å": {"C–H": [1.09, 1.1], "C–C": [1.51], "C–O": [1.42], "Si–O": [1.64], "Si–H": [1.48, 1.49]}, "dipole_moment_D": 1.23, "highest_filled_level_eV": -8.05, "orbital_gap_eV": 7.85, "zero_point_energy_kJ_per_mol": 324.0, "entropy_at_298_K_J_per_mol_K": 358, "atoms_Å": "C 0.000 0.000 0.000; H 0.196 0.470 0.964; H 0.820 0.248 -0.677; H -0.021 -1.083 0.138; C -1.309 0.490 -0.576; H -2.118 0.247 0.130; C -1.621 -0.138 -1.919; H -1.698 -1.223 -1.826; H -2.564 0.236 -2.320; H -0.828 0.095 -2.632; O -1.223 1.906 -0.707; Si -2.519 2.903 -0.583; H -3.257 2.637 0.684; H -1.991 4.285 -0.597; H -3.478 2.725 -1.709"}}, {"species": "CH3", "spin_in_ωB97M-V": "doublet", "in_PBE0-D3(BJ)": {"bond_lengths_Å": {"C–H": [1.08]}, "atoms_Å": "C 0.000 0.000 0.000; H 0.208 0.568 0.894; H -0.318 -1.029 0.076; H 0.110 0.460 -0.970"}}, {"species": "SiH3OCHCH3", "spin_in_ωB97M-V": "doublet", "in_PBE0-D3(BJ)": {"bond_lengths_Å": {"C–H": [1.09, 1.1], "C–C": [1.47], "C–O": [1.36], "Si–O": [1.66], "Si–H": [1.48, 1.49]}, "atoms_Å": "C 0.000 0.000 0.000; H -0.833 0.613 -0.345; H 0.921 0.401 -0.447; H 0.094 0.118 1.083; C -0.219 -1.413 -0.361; H -0.742 -1.693 -1.272; O 0.708 -2.296 0.103; Si 0.518 -3.934 -0.042; H 1.811 -4.529 0.359; H 0.191 -4.280 -1.450; H -0.576 -4.414 0.838"}}, {"species": "SiH2OCH(CH3)2", "spin_in_ωB97M-V": "doublet", "in_PBE0-D3(BJ)": {"bond_lengths_Å": {"C–H": [1.09, 1.1], "C–C": [1.51], "C–O": [1.43], "Si–O": [1.64], "Si–H": [1.49, 1.5]}, "atoms_Å": "C 0.000 0.000 0.000; H 0.486 -0.176 0.961; H -0.233 -0.968 -0.449; H 0.703 0.524 -0.649; C -1.268 0.810 0.176; H -1.017 1.774 0.639; C -1.980 1.066 -1.133; H -2.889 1.646 -0.970; H -2.256 0.118 -1.599; H -1.334 1.616 -1.819; O -2.169 0.111 1.031; Si -2.228 0.321 2.660; H -3.498 -0.308 3.112; H -2.208 1.785 2.979"}}, {"species": "H", "spin_in_ωB97M-V": "doublet"}, {"species": "SiHOCH(CH3)2", "spin_in_ωB97M-V": "singlet", "in_PBE0-D3(BJ)": {"bond_lengths_Å": {"C–H": [1.09, 1.1], "C–C": [1.51], "C–O": [1.43], "Si–O": [1.64], "Si–H": [1.55]}, "atoms_Å": "C 0.000 0.000 0.000; H 0.826 0.028 0.711; H -0.052 -1.002 -0.429; H 0.211 0.710 -0.802; C -1.306 0.347 0.680; H -1.228 1.339 1.143; C -2.481 0.322 -0.273; H -3.406 0.578 0.246; H -2.593 -0.673 -0.709; H -2.330 1.040 -1.081; O -1.543 -0.600 1.719; Si -1.694 -0.389 3.336; H -1.495 1.151 3.351"}}, {"species": "H2", "spin_in_ωB97M-V": "singlet", "in_PBE0-D3(BJ)": {"bond_lengths_Å": {"H–H": [0.74]}, "atoms_Å": "H 0.000 0.000 0.000; H -0.017 0.678 -0.309"}}, {"species": "CH3CHCH2", "spin_in_ωB97M-V": "singlet", "in_PBE0-D3(BJ)": {"bond_lengths_Å": {"C–H": [1.08, 1.09], "C–C": [1.32, 1.49]}, "atoms_Å": "C 0.000 0.000 0.000; H 0.525 0.502 0.806; H -0.525 0.626 -0.711; C 0.003 -1.321 -0.107; H -0.538 -1.779 -0.932; C 0.697 -2.253 0.824; H 1.432 -2.864 0.292; H 1.212 -1.713 1.619; H -0.012 -2.948 1.284"}}, {"species": "SiH3OH", "spin_in_ωB97M-V": "singlet", "in_PBE0-D3(BJ)": {"bond_lengths_Å": {"O–H": [0.96], "Si–O": [1.65], "Si–H": [1.48, 1.49]}, "atoms_Å": "O 0.000 0.000 0.000; H 0.813 0.488 -0.120; Si 0.105 -1.610 0.340; H 0.845 -1.854 1.607; H -1.290 -2.086 0.471; H 0.795 -2.355 -0.747"}}, {"species": "CH3C(CH3)O", "spin_in_ωB97M-V": "singlet", "in_PBE0-D3(BJ)": {"bond_lengths_Å": {"C–H": [1.09], "C–C": [1.51], "C–O": [1.21]}, "atoms_Å": "C 0.000 0.000 0.000; H 0.610 -0.391 0.818; H 0.644 0.311 -0.819; H -0.543 0.861 0.397; C -0.964 -1.057 -0.469; C -1.972 -1.537 0.541; H -1.468 -1.893 1.443; H -2.614 -0.707 0.847; H -2.581 -2.332 0.116; O -0.931 -1.495 -1.592"}}, {"species": "SiH4", "spin_in_ωB97M-V": "singlet", "in_PBE0-D3(BJ)": {"bond_lengths_Å": {"Si–H": [1.48]}, "atoms_Å": "Si 0.000 0.000 0.000; H 0.580 -1.203 -0.647; H -1.401 0.180 -0.455; H 0.023 -0.172 1.474; H 0.798 1.194 -0.371"}}], "relaxed_again_in_plane_waves": {"method": "From the same search, relaxed in rev-vdW-DF2 with the spin held, and with vibrations by finite differences. Its entropy is harmonic, at 1 bar, with softer modes raised to 50 cm⁻¹.", "species": [{"species": "SiH3OCH(CH3)2", "in_rev-vdW-DF2": {"spin": "singlet", "entropy_at_298_K_J_per_mol_K": 358, "wavenumbers_cm⁻¹_(imaginary_as_negative)": "27 105 168 218 259 333 400 450 677 693 744 862 903 911 916 934 953 1012 1106 1123 1161 1318 1335 1352 1367 1429 1434 1444 1457 2130 2134 2194 2865 2945 2950 3015 3020 3022 3028"}}]}, "run_times": ["search over shapes, conformers and spins, with the learned potential OrbMol-v2, 10 runs (2 to 15 atoms): 12 to 50 s each on 4 vCPUs (AMD EPYC, Intel Xeon).", "rev-vdW-DF2 relaxations and vibrations in plane waves, in the DFT code (15 atoms): 1,023 s on 8 vCPUs (AMD EPYC).", "single points in four functionals in plane waves, in the DFT code, 15 runs (1 to 15 atoms): 44 to 205 s each on 8 vCPUs (AMD EPYC).", "PBE0-D3(BJ) relaxations and vibrations, in the DFT code, 11 runs (1 to 15 atoms): 3 to 157 s each on 4 vCPUs (AMD EPYC).", "single points in four functionals, with PBE0's charges and bond orders, in the DFT code, 14 runs (1 to 15 atoms): 4 to 194 s each on 4 vCPUs (AMD EPYC).", "survey of the ways to fall apart, with the learned potential OrbMol-v2 (15 atoms): 32 s on 4 vCPUs (AMD EPYC).", "CCSD(T) in a triple-zeta basis, and MP2 in a quadruple-zeta one, in the DFT code, 6 runs (13 to 15 atoms): 30 to 235 s each on 16 vCPUs (AMD EPYC).", "CCSD(T) in a triple-zeta basis, and MP2 in a quadruple-zeta one, in the DFT code, 5 runs (1 to 6 atoms): 2 to 7 s each on 4 vCPUs (AMD EPYC).", "CCSD(T) in a triple-zeta basis, and MP2 in a quadruple-zeta one, in the DFT code, 3 runs (9 to 11 atoms): 7 to 83 s each on 8 vCPUs (AMD EPYC).", "search for a saddle point, with the learned potential OrbMol-v2, 4 runs (15 atoms): 158 to 249 s each on 4 vCPUs (AMD EPYC).", "PBE0-D3(BJ) saddle search and vibrations, in the DFT code, 3 runs (15 atoms): 96 to 115 s each on 4 vCPUs (AMD EPYC)."]}